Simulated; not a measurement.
{"formula": "MoTe2", "space_group": "P6_3/mmc", "property": "a dopant's or impurity's charge states, levels and formation energy", "of": {"defect": "interstitial P"}, "series": ["Guests between the atoms in MoTe2 (P6_3/mmc)", "P between the atoms in different crystals"], "results": {"r²SCAN+rVV10": {"method": {"name": "r²SCAN+rVV10 supercell at one k-point, searched from several starting structures in PBEsol, corrected for its size, and set against HSE06's band edges, with the energies of the states that are stable or nearly so from a larger supercell of 114 atoms at four k-points", "program": "VASP 6.6.1 for the supercells and the alignment of the band edges, and our DFT code for the host's permittivities, gap in HSE06 and competing phases, with our own scripts for the search, the relaxations and the size correction", "known_error": "As it's run here, against 10 measured levels of interstitials (all in Si or Ge), this method was 0.08 eV off on average, or 7% of the gap (18% at worst), where guessing mid-gap is 27% off. Any that it didn't find in the gap (2) count as at its edge. That passed our mark. The tests of the method as it's run here weren't blind: the calculation, and our rules for which values count, were refined after results on those cases had been seen, though nothing was fitted to them. Formation energies were checked only for 8 interstitial 3d metals in Si, and were 0.43 eV (16%) from measured ones on average, and mostly too low.", "formation_energies": "They are VASP's, all lowered by 0.05 eV, which is our DFT code's difference from it on single points at a charge of +1, each with its own elements. That is because VASP's PAW files here are lighter."}, "values": {"host_band_gap_in_HSE06_eV": 1.19, "stable_charges": [1, -1], "further_charges_may_be_stable": true, "transition_levels": [{"charges": "+1/-1", "above_valence_band_eV": 1.08, "below_conduction_band_eV": 0.1}], "formation_energy_with_fermi_level_at_valence_band_top_eV": {"+1": 0.88, "-1": 3.05}, "formation_energy_with_fermi_level_in_mid_gap_eV": 1.48, "growth_for_these_energies": {"favours_the_defect": "most", "chemical_potentials_from_elements_at_0_K_eV": {"P": -0.53}, "in_equilibrium_with": ["elemental Te", "solid MoP from the Materials Project"]}}, "bader_charges": {"method": "Bader's partition of r²SCAN+rVV10's density in our DFT code, on VASP's structures and spins, in units of e. They are usually much smaller than formal charges.", "by_the_cell's_charge": {"+1": {"guest": -0.44, "nearest_neighbours": [{"element": "Mo", "count": 3, "mean_charge": 0.7, "in_the_perfect_crystal": 0.68}, {"element": "Te", "count": 6, "mean_charge": -0.19, "in_the_perfect_crystal": -0.34}]}, "−1": {"guest": -0.6, "nearest_neighbours": [{"element": "Mo", "count": 3, "mean_charge": 0.71, "in_the_perfect_crystal": 0.68}, {"element": "Te", "count": 1, "mean_charge": -0.2, "in_the_perfect_crystal": -0.34}]}}}, "second_code": {"method": "Our DFT code repeated the stable states in r²SCAN+rVV10 as single points on VASP's structures and spins, with its own PAW files and its own energies of the elements. It then searched each for a lower electronic state, with the spin free and the atoms held. The structures, the band edges, any change in a larger supercell and any hydrogen-like estimate are taken from the first calculation, so those aren't checked.", "levels_above_valence_band": {"(+1/−1)": {"VASP_eV": 1.08, "dft_eV": 1.09, "difference_as_percent_of_the_gap": 0.8}}, "formation_energy_from_the_elements_in_mid_gap": {"VASP_eV": 0.99, "dft_eV": 0.94, "difference_as_percent": -4.9}, "search_by_charge": {"+1": "It found no state more than 0.05 eV lower.", "−1": "It found no state more than 0.05 eV lower."}}, "g0w0": {"method": "Our DFT code ran G₀W₀ from r²SCAN, without spin–orbit coupling, on the host's own cell, with a k-mesh of 5×5×2, and on the defect's closed shells, with the supercell's 54 sites and one k-point. A closed shell's quasiparticle gives the level with the atoms held, and our own code corrects that for the cell's size, taking its charge as a point. It also adds the change that treating the layers as dielectric slabs makes to r²SCAN+rVV10's level in that cell. VASP's energy of the relaxation that follows is added where an electron leaves, and subtracted where one arrives. A level that takes several electrons at once is the mean of its steps. These levels weren't converged in the cell's size or checked against measurements, and a d or f level can depend strongly on the functional from which G₀W₀ starts.", "host's_gap_eV": 1.09, "levels": {"(+1/−1)": {"r²SCAN+rVV10's_level_as_percent_of_HSE06's_gap": 91, "G₀W₀'s_level_above_its_valence_band_eV": 0.98, "as_percent_of_its_gap": 89, "steps": [{"from_charge": 1, "to_charge": 0, "G₀W₀'s_level_with_the_atoms_held_eV": 1.03, "r²SCAN+rVV10's_relaxation_energy_eV": 0.04, "change_in_a_larger_supercell_eV": 0.02}, {"from_charge": -1, "to_charge": 0, "G₀W₀'s_level_with_the_atoms_held_eV": 0.48, "r²SCAN+rVV10's_relaxation_energy_eV": 0.43, "change_in_a_larger_supercell_eV": 0.02}]}}}}, "HSE06": {"method": {"name": "HSE06 supercell at one k-point, with the atoms relaxed from where r²SCAN+rVV10 left them after a search in PBEsol, and corrected for its size, with r²SCAN+rVV10's changes of energy in a larger supercell of 114 atoms at four k-points", "program": "Our DFT code, after the semilocal runs in VASP 6.6.1, with our own scripts for the search, the relaxations and the size correction", "known_error": "As it's run here, against 9 measured levels of interstitials (all in Si or Ge), this method was 0.13 eV off on average, or 12% of the gap (28% at worst), where guessing mid-gap is 26% off. Any that it didn't find in the gap (2) count as at its edge. That missed our pass mark, since it lacked over a fifth of the levels. It gave no value for 1 more. The tests of the method as it's run here weren't blind: the calculation, and our rules for which values count, were refined after results on those cases had been seen, though nothing was fitted to them."}, "values": {"host_band_gap_eV": 1.21, "stable_charges": [1, 0], "transition_levels": [{"charges": "+1/0", "above_valence_band_eV": 0.92, "below_conduction_band_eV": 0.29}]}}, "DD-RSH-CAM": {"method": {"name": "DD-RSH-CAM supercell at one k-point, with the atoms relaxed from where r²SCAN+rVV10 left them after a search in PBEsol, and corrected for its size, with r²SCAN+rVV10's changes of energy in a larger supercell of 114 atoms at four k-points", "program": "Our DFT code, after the semilocal runs in VASP 6.6.1, with our own scripts for the search, the relaxations and the size correction", "known_error": "As it's run here, against 9 measured levels of interstitials (all in Si or Ge), this method was 0.23 eV off on average, or 20% of the gap (54% at worst), and mostly too high, where guessing mid-gap is 26% off. Any that it didn't find in the gap (2) count as at its edge. That missed our pass mark, since it lacked over a fifth of the levels. It gave no value for 1 more. The tests of the method as it's run here weren't blind: the calculation, and our rules for which values count, were refined after results on those cases had been seen, though nothing was fitted to them."}, "values": {"host_band_gap_eV": 1.14, "stable_charges": [1, 0], "transition_levels": [{"charges": "+1/0", "above_valence_band_eV": 0.92, "below_conduction_band_eV": 0.22}], "capture_of_a_carrier": {"charge_before": 0, "captures": "hole", "zero_phonon_line_eV": 0.92, "relaxation_energy_eV": 0.11, "mean_phonon_energy_meV": 24, "huang_rhys_factor": 4.5, "classical_barrier_to_nonradiative_capture_eV": 1.54, "emission_peak_if_radiative_eV": 0.82, "emission_width_at_300_K_eV": 0.18}}}}, "formation_energy_from_the_elements_in_mid_gap": {"about": "The guest comes from its element at 0 K, and any atom that it replaces returns to its own, so no compound limits their chemical potentials. The Fermi level is in the middle of HSE06's gap, and each method has its own lowest charge there. The elements have r²SCAN's structures and magnetic orders in each method, but for weak moments and moves worth under 0.05 eV, and any change that r²SCAN found in a larger supercell is added in each. Unless it's noted otherwise, the r²SCAN and rev-vdW-DF2 values are VASP's, shifted by our DFT code's difference from it on single points in r²SCAN. The HSE06 value comes from the same code and supercells as its levels, with no dispersion forces. The rev-vdW-DF2 value comes from single points in VASP on r²SCAN's structures and spins, at each charge within 0.5 eV of the lowest in r²SCAN. HSE06's and rev-vdW-DF2's formation energies haven't been checked against measurements.", "r²SCAN+rVV10": {"program": "VASP, shifted towards our DFT code", "charge": 1, "energy_eV": 0.94}, "HSE06": {"program": "our DFT code", "charge": 1, "energy_eV": 0.77, "by_charge_with_fermi_level_at_valence_band_top_eV": {"+1": 0.17, "0": 1.08}}, "rev-vdW-DF2": {"program": "VASP, shifted towards our DFT code", "charge": 1, "energy_eV": 0.83}, "agreement": {"on_the_sign": "they agree", "spread_eV": 0.17, "spread_as_percent_of_the_mean_size": 20}}, "explaining_quantities": {"about": "These are for the first supercell, and the charges that came out stable, except those whose energy is only an estimate. Each functional relaxes from the last one's structure, and stops once it's predicted to gain under 8 meV more (16 in r²SCAN, after its first step), so distances may be a few hundredths of an Å off its own minimum, or still the last one's. One k-point can split bonds that should be equal, by as much as 6% for a soft centre in a narrow gap, and so a splitting of that size doesn't show a real distortion. A guest's move off its site may be false too. Orbitals are Kohn–Sham ones at the supercell's one k-point, which misses the band edges, and count from that functional's own valence-band top with no correction for the cell's charge, so they aren't transition levels. The nearest atoms needn't all be bonded.", "host_band_edges_on_r²SCAN+rVV10's_structure_with_the_mean_potentials_aligned": {"r²SCAN+rVV10": {"valence_band_top_eV": 0.0, "conduction_band_bottom_eV": 0.86}, "HSE06": {"valence_band_top_eV": -0.25, "conduction_band_bottom_eV": 0.94}}, "host_static_permittivity_in_r²SCAN_principal_values": [8.9, 20.4, 20.4], "r²SCAN+rVV10": {"moments_and_shares": "within VASP's atomic spheres", "by_charge": {"+1": {"no_atom_moved_in_this_functional": true, "nearest_atoms_Å": {"Mo": [2.3, 2.31, 2.31], "Te": [2.77, 2.77, 2.77, 2.77, 2.78, 2.78]}, "largest_move_of_a_host_atom_Å": 0.27, "the_cell's_moment_μB": 0, "highest_filled_orbital": {"eV": -0.21, "percent_on_the_guest": 0}, "lowest_empty_orbital": {"eV": 0.91, "percent_on_the_guest": 1}}, "-1": {"nearest_atoms_Å": {"Te": [2.33, 2.87], "Mo": [2.38, 2.39, 2.39]}, "largest_move_of_a_host_atom_Å": 1.25, "the_cell's_moment_μB": 0, "highest_filled_orbital": {"eV": 0.3, "percent_on_the_guest": 1}, "lowest_empty_orbital": {"eV": 1.09, "percent_on_the_guest": 0}}}}, "HSE06": {"moments_and_shares": "Hirshfeld's and Voronoi's, in our DFT code", "by_charge": {"+1": {"nearest_atoms_Å": {"Mo": [2.29, 2.3, 2.3], "Te": [2.75, 2.75, 2.76, 2.76, 2.77, 2.77]}, "largest_move_of_a_host_atom_Å": 0.25, "the_cell's_moment_μB": 0, "highest_filled_orbital": {"eV": -0.22, "percent_on_the_guest": 0}, "lowest_empty_orbital": {"eV": 1.26, "percent_on_the_guest": 1}}, "0": {"nearest_atoms_Å": {"Mo": [2.3, 2.3, 2.31], "Te": [2.74, 2.74, 2.76, 2.76, 2.77, 2.77]}, "largest_move_of_a_host_atom_Å": 0.28, "the_cell's_moment_μB": 1, "moment_on_the_guest_μB": 0.0, "highest_filled_orbital": {"eV": 0.48, "percent_on_the_guest": 1}, "lowest_empty_orbital": {"eV": 1.42, "percent_on_the_guest": 1}}}}, "DD-RSH-CAM": {"moments_and_shares": "Hirshfeld's and Voronoi's, in our DFT code", "by_charge": {"+1": {"nearest_atoms_Å": {"Mo": [2.29, 2.3, 2.3], "Te": [2.76, 2.76, 2.76, 2.76, 2.77, 2.77]}, "largest_move_of_a_host_atom_Å": 0.25, "the_cell's_moment_μB": 0, "highest_filled_orbital": {"eV": -0.21, "percent_on_the_guest": 0}, "lowest_empty_orbital": {"eV": 1.21, "percent_on_the_guest": 1}}, "0": {"nearest_atoms_Å": {"Mo": [2.3, 2.31, 2.31], "Te": [2.76, 2.76, 2.76, 2.76, 2.77, 2.77]}, "largest_move_of_a_host_atom_Å": 0.26, "the_cell's_moment_μB": 1, "moment_on_the_guest_μB": 0.0, "highest_filled_orbital": {"eV": 0.62, "percent_on_the_guest": 1}, "lowest_empty_orbital": {"eV": 1.37, "percent_on_the_guest": 0}}}}}, "structure": {"host": {"relaxed_in": "r²SCAN+rVV10", "relaxed_by": "our DFT code", "cell": {"a": 3.542, "c": 14.181}, "sites": [["Mo", "2c", "1/3", "2/3", 0.25], ["Te", "4f", "1/3", "2/3", 0.6235]], "starting_structure": "a measured one from the Crystallography Open Database"}, "defect_in_r²SCAN+rVV10": {"supercell_vectors_Å": [[10.627, 0.0, 0.0], [5.313, 9.203, 0.0], [0.0, 0.0, 14.181]], "the_16_nearest_atoms_from_the_guest_by_charge_Å": {"+1": [["Mo", -2.0, -1.15, 0.0], ["Mo", 2.01, -1.14, 0.0], ["Mo", 0.02, 2.31, 0.0], ["Te", 0.03, -2.13, -1.77], ["Te", 0.03, -2.12, 1.78], ["Te", -1.83, 1.09, -1.77], ["Te", -1.82, 1.09, 1.78], ["Te", 1.84, 1.07, -1.78], ["Te", 1.84, 1.07, 1.79], ["Mo", 3.58, 2.07, 0.0], ["Mo", -3.58, 2.09, 0.0], ["Mo", 0.02, -4.15, 0.01], ["Te", -3.59, -2.07, 1.91], ["Te", -3.59, -2.07, -1.91], ["Te", 3.63, -2.08, -1.89], ["Te", 3.63, -2.08, 1.89]], "-1": [["Te", 0.03, 0.01, -2.33], ["Mo", -1.84, -1.06, 1.08], ["Mo", 1.83, -1.07, 1.09], ["Mo", -0.01, 2.12, 1.09], ["Te", -0.01, -0.01, 2.87], ["Te", 3.46, -0.02, -0.83], ["Te", 1.71, 3.02, -0.83], ["Te", 1.75, -3.0, -0.83], ["Te", -1.73, 3.02, -0.83], ["Te", -1.77, -3.0, -0.84], ["Te", -3.49, -0.03, -0.83], ["Mo", -0.01, -4.01, 0.95], ["Mo", 3.48, 2.01, 0.95], ["Mo", -3.49, 2.01, 0.95], ["Te", 3.58, 0.03, 2.8], ["Te", 1.81, 3.09, 2.8]]}}}, "notes": {"on all the methods": ["Charges from +3 to −3 were calculated, in a supercell of 54 atoms whose images lie 10.6 Å apart. There, at one mean-value k-point, away from Γ, VASP relaxed 81 defect structures with PBEsol, and then, with r²SCAN+rVV10, the best at each charge that the defect held. A relaxation stops, often at its first step in the second functional, once it is predicted to gain under 4 meV more in the first or 8 meV in the second (16 after its first step), and that gain is counted. One that runs out of steps may have up to 50 meV left. The size correction (after Kumagai and Oba) uses a static permittivity of 9 to 20 by axis. That correction takes the crystal as uniform, and served for the search's comparisons of sites, structures and spins in PBEsol and r²SCAN+rVV10, and for relaxation energies. For the formation energies and levels it was then replaced, in each functional and supercell, by a like correction for a Gaussian charge in a stack of dielectric slabs, one for each layer, with 0.5 Å of vacuum between them and the same overall permittivities. That includes a dipole across the nearest gap between layers, whose size was matched to the far atoms' potentials. None of the tests against measurements used the slabs. Of the structures in PBEsol, 36 began from random places, at charges of +1, 0 and −1. Where PBEsol left other forms near the best there, the lowest few were relaxed in r²SCAN+rVV10 too. Last, seven in PBEsol began from the best structure of a nearby charge. That stage found no clearly lower state that is counted. Its best at +3 and +2 was so far from stable in PBEsol that it was taken no further.", "Each layer's mean position in its plane was held, since in a supercell one defect can make whole layers slide, as it couldn't in a large crystal.", "Only its likeliest places and some random ones were calculated, so a lower one may have been missed.", "A guest that takes a host atom's site, and leaves that atom between the others, can count as this defect too, but the search often misses such forms. The values aren't compared with those of the two as separate defects, which may cost less.", "Only the nearest neighbours are listed, so longer bonds may be left out.", "Every value leaves out spin–orbit coupling, which in r²SCAN+rVV10 hardly changes the host's gap.", "The host was relaxed with its symmetry kept. On a coarser k-mesh that both codes took, VASP's gap with the supercell's PAW files differs from our DFT code's in HSE06 by −0.004 eV (−0.3%), and in DD-RSH-CAM by +0.008 eV (+0.7%).", "DD-RSH-CAM's share of exact exchange comes from the electronic permittivity in r²SCAN, and wasn't made self-consistent. Fitted to the screening in the random-phase approximation on r²SCAN's bands, its inverse range is 1.32 Å⁻¹.", "The search can still miss a lower structure. In 91 settled defects of a random sample, twelve further random starting structures at each charge that they held lowered the least energy at some Fermi level by over 0.1 eV in 11, in r²SCAN's first supercell. The median of those falls was 0.4 eV (17% of the gap), and the largest 1.9 eV. Counting unstable charges too, 27 of 424 states fell by over 0.1 eV. This record's values include no such further random structures.", "To scale any error here, 0.1 eV is 8.4% of this crystal's gap in HSE06. The tests and other runs of ours that the methods' notes cite mostly used earlier builds of the programs."], "on r²SCAN+rVV10": ["Aligned by the mean electrostatic potential, HSE06's valence-band top lies 0.25 eV below r²SCAN+rVV10's, and its conduction-band bottom 0.08 eV above r²SCAN+rVV10's, whose gap is 0.86 eV with the supercell's settings. Unless it is said below, a deep level stays put while those edges move, so its depth changes by that edge's shift.", "With r²SCAN+rVV10, VASP also relaxed the states that are stable or nearly so in a larger supercell, of 114 atoms whose images lie 15.4 Å apart, and corrected them likewise. That changed their energies by −0.18 eV at +1 and −0.14 eV at −1. In that cell they and the perfect crystal were last relaxed with four k-points in place of one, which by itself changed their energies by up to 0.01 eV. One more state was run in that cell, but at a charge of 0, a carrier that was held in the first cell didn't stay localised there by our test, which can be too strict, so its energy is less sure. The results include those changes, while the structures are the first cell's. Any other charge takes the change of the nearest one that was repeated. Counting from the valence-band top, the first cell alone gave (+1/−1) at 1.06 eV. A still larger cell might move the formation energy by up to as much again, either way.", "The level (+1/−1) takes more than one electron at once, but there the charge 0 lies 0.01 eV higher with its electron self-trapped (and its self-interaction taken out), so near that a negative U isn't shown.", "At a charge of −1, it has 1 Te at 2.33 Å and 3 Mo at 2.38 Å, and one Te atom has moved 1.3 Å away from it, and two Te have formed a bond of 3.14 Å. At a charge of +1, it has 3 Mo at 2.31 Å and 6 Te at 2.77 Å.", "From its element at 0 K, whatever else that would form, it costs 0.53 eV less.", "These further numbers aren't settled. The distortion that traps the electron costs 0.05 eV, so that its light would peak at 1.05 eV.", "With the Fermi level at the valence-band top, the formation energy is 1.98 eV at a charge of 0, 6.20 eV at −2 and 7.69 eV at −3. By these runs those charges are never stable, and in a larger cell the defect may not keep −2 and −3.", "The level (+1/−1) lies so near the conduction-band bottom that the charge −1 may not be stable.", "The chemical potentials rest on energies at 0 K in r²SCAN+rVV10, by our DFT code, of the elements, the host and any competing phases, each relaxed within its symmetry and searched for lower magnetic states in small cells. Those phases were picked from lists of known and predicted crystals by earlier calculations and learned potentials' estimates, so one may have been missed. Unmeasured cells that seem to be only the host with a little of the guest weren't counted."], "on HSE06": ["Our DFT code then relaxed the perfect cell and six of the defect's structures in HSE06, on the same lattice but without dispersion forces. The perfect cell's atoms moved by up to 0.02 Å, which gained 0.13 eV, and the defect's structures were given the same moves beforehand. The valence-band top and the gap of 1.21 eV are HSE06's by our DFT code for the crystal's own cell, whose atoms were relaxed likewise, but on a k-mesh and with its symmetry kept. That widened the gap by 0.02 eV.", "At each structure's end our DFT code searched for a lower electronic state, with the net spin free. The atoms were held in that search, so it can miss a state that is lower only once they have moved. At a charge of −3 that search didn't finish.", "With r²SCAN+rVV10, VASP also relaxed the states that are stable or nearly so in a larger supercell, of 114 atoms whose images lie 15.4 Å apart, and corrected them likewise. That changed their energies by −0.18 eV at +1 and −0.14 eV at −1. In that cell they and the perfect crystal were last relaxed with four k-points in place of one, which by itself changed their energies by up to 0.01 eV. One more state was run in that cell, but at a charge of 0, a carrier that was held in the first cell didn't stay localised there by our test, which can be too strict, so its energy is less sure. HSE06 wasn't run in that cell, and its energies at those charges are given the same changes. Any other charge takes the change of the nearest one that was repeated.", "As the Fermi level rises through the gap, the defect's charge goes from +1 to 0. (+1/0) lies 0.92 eV above the valence-band top and 0.29 eV below the conduction-band bottom. No negative state was found to be stable in the gap (though the crossing (0/−1) lies only 0.21 eV inside the conduction band).", "Counting from the valence-band top, the study from r²SCAN+rVV10's energies, in HSE06's gap of 1.19 eV on r²SCAN's structure, has (+1/−1) at 1.08 eV.", "At a charge of 0, with one unpaired electron and 64% of the atoms' spin on two Mo, it has 3 Mo at 2.30 Å and 6 Te at 2.74 to 2.77 Å. At a charge of +1, it has 3 Mo at 2.30 Å and 6 Te at 2.76 Å.", "At a charge of −1 it can rearrange, but the best such structure that was found misses being stable by 0.21 eV where it comes nearest: it has 1 Te at 2.32 Å and 3 Mo at 2.39 Å, and one Te atom has moved 1.3 Å away from it, and two Te have formed a bond of 3.15 Å.", "The defect's own relaxation in HSE06 gained 0.01 eV at +1, 0.13 eV at 0, 0.01 eV at −1, 0.02 eV at −2 and 0.01 eV at −3.", "At a charge of 0 the defect can capture a hole from the valence-band top, which frees 0.92 eV. The atoms then move, by 3.0 amu^½ Å in mass-weighted distance, and give 0.20 eV to phonons, so the emission peaks at 0.72 eV. By the forces that set off that motion, the phonons' mean energy is 19 meV, and so the Huang–Rhys factor is 10. That makes the band 0.15 eV wide at half its height in the cold, and 0.24 eV at 300 K. The two states' parabolas cross 0.65 eV up, which is the classical barrier to capture without light. Any error in HSE06's gap passes into these energies. Stiff modes rule the phonons' mean energy, so the Huang–Rhys factor is a lower bound. This hybrid's light, as it's calculated here, wasn't checked against measurement. In r²SCAN+rVV10 a carrier at a charge of 0 didn't stay localised in the larger supercell. The hybrid wasn't run there, so the first cell's small size may be what holds its own, and this capture's numbers are less sure. This capture's relaxation rests on one k-point in the first supercell, and has no usable check on more. "], "on DD-RSH-CAM": ["Our DFT code then relaxed the perfect cell and six of the defect's structures in DD-RSH-CAM, on the same lattice but without dispersion forces. The perfect cell's atoms moved by up to 0.02 Å, which gained 0.09 eV, and the defect's structures were given the same moves beforehand. The valence-band top and the gap of 1.14 eV are DD-RSH-CAM's by our DFT code for the crystal's own cell, whose atoms were relaxed likewise, but on a k-mesh and with its symmetry kept. That widened the gap by 0.01 eV. DD-RSH-CAM's share of exact exchange falls from 100% at short range to 6% at long range, which is the inverse of the crystal's electronic permittivity, and is half way between at 0.4 Å. Where a band edge is made of d levels whose shell isn't full, DD-RSH-CAM's gap can be far too wide: by 1 to 3 eV in the monoxides from MnO to NiO (Liu et al., 2020, J. Phys.: Condens. Matter 32, 015502). In our tests it is 0.7 eV too wide in TiO₂, whose shell is empty, and in LiCoO₂, whose cobalt has no moment, it is 6.5 eV where HSE06 gives 4.2.", "At each structure's end our DFT code searched for a lower electronic state, with the net spin free. The atoms were held in that search, so it can miss a state that is lower only once they have moved. At a charge of 0 the state that counts is that search's, with one unpaired electron, and lies 0.08 eV below the state with one unpaired electron from which the search began, which is part of its gain on relaxing. At a charge of −3 that search didn't finish.", "With r²SCAN+rVV10, VASP also relaxed the states that are stable or nearly so in a larger supercell, of 114 atoms whose images lie 15.4 Å apart, and corrected them likewise. That changed their energies by −0.18 eV at +1 and −0.14 eV at −1. In that cell they and the perfect crystal were last relaxed with four k-points in place of one, which by itself changed their energies by up to 0.01 eV. One more state was run in that cell, but at a charge of 0, a carrier that was held in the first cell didn't stay localised there by our test, which can be too strict, so its energy is less sure. DD-RSH-CAM wasn't run in that cell, and its energies at those charges are given the same changes. Any other charge takes the change of the nearest one that was repeated.", "As the Fermi level rises through the gap, the defect's charge goes from +1 to 0. (+1/0) lies 0.92 eV above the valence-band top and 0.22 eV below the conduction-band bottom. No negative state was found to be stable in the gap (though the crossing (0/−1) lies only 0.20 eV inside the conduction band).", "Counting from the valence-band top, the study from r²SCAN+rVV10's energies, in HSE06's gap of 1.2 eV, has (+1/−1) at 1.08 eV. That puts (+1/−1) 0.10 eV below HSE06's conduction-band bottom.", "At a charge of 0, with one unpaired electron and 49% of the atoms' spin on one Mo, it has 3 Mo at 2.30 Å and 6 Te at 2.76 Å. At a charge of +1, it has 3 Mo at 2.30 Å and 6 Te at 2.76 Å.", "At a charge of −1 it can rearrange, but the best such structure that was found misses being stable by 0.20 eV where it comes nearest: it has 1 Te at 2.33 Å and 3 Mo at 2.38 Å, and one Te atom has moved 1.3 Å away from it, and two Te have formed a bond of 3.14 Å.", "The defect's own relaxation in DD-RSH-CAM gained 0.00 eV at +1, 0.09 eV at 0, 0.01 eV at −1, 0.02 eV at −2 and 0.01 eV at −3.", "At a charge of 0 the defect can capture a hole from the valence-band top, which frees 0.92 eV. The atoms then move, by 1.9 amu^½ Å in mass-weighted distance, and give 0.11 eV to phonons, so the emission peaks at 0.82 eV. By the forces that set off that motion, the phonons' mean energy is 24 meV, and so the Huang–Rhys factor is 4.5. That makes the band 0.12 eV wide at half its height in the cold, and 0.18 eV at 300 K. The two states' parabolas cross 1.5 eV up, which is the classical barrier to capture without light. Any error in DD-RSH-CAM's gap passes into these energies. Stiff modes rule the phonons' mean energy, so the Huang–Rhys factor is a lower bound. This hybrid's light, as it's calculated here, wasn't checked against measurement. In r²SCAN+rVV10 a carrier at a charge of 0 didn't stay localised in the larger supercell. The hybrid wasn't run there, so the first cell's small size may be what holds its own, and this capture's numbers are less sure. This capture's relaxation rests on one k-point in the first supercell, and has no usable check on more. "]}, "run_times": ["HSE06 single point, with a search for lower states, in our DFT code, 2 runs (54 to 55 atoms): 379 to 388 s each on 8 vCPUs (AMD EPYC, Intel Xeon).", "HSE06 relaxation, with a search for lower states, in our DFT code, 7 runs (54 to 55 atoms): 198 to 3,946 s each on 8 vCPUs (AMD EPYC, Intel Xeon).", "HSE06 band edges of the host in our DFT code (6 atoms): 5 s on 16 vCPUs (AMD EPYC).", "HSE06 relaxation of the host's own cell in our DFT code (6 atoms): 12 s on 8 vCPUs (AMD EPYC).", "HSE06 band edges of the host in our DFT code (6 atoms): 23 s on 8 vCPUs (Intel Xeon).", "DD-RSH-CAM single point, with a search for lower states, in our DFT code, 2 runs (54 to 55 atoms): 324 to 519 s each on 8 vCPUs (AMD EPYC, Intel Xeon).", "DD-RSH-CAM relaxation, with a search for lower states, in our DFT code, 7 runs (54 to 55 atoms): 305 to 5,907 s each on 8 vCPUs (AMD EPYC).", "DD-RSH-CAM band edges of the host in our DFT code (6 atoms): 8 s on 16 vCPUs (AMD EPYC).", "DD-RSH-CAM relaxation of the host's own cell in our DFT code (6 atoms): 12 s on 8 vCPUs (AMD EPYC).", "DD-RSH-CAM band edges of the host in our DFT code (6 atoms): 22 s on 8 vCPUs (Intel Xeon).", "HSE06 single point of a reference in our DFT code (4 atoms): 9 s on 8 vCPUs (AMD EPYC).", "r²SCAN+rVV10 single point, with a search for lower states, in our DFT code, 3 runs (54 to 55 atoms): 124 to 433 s each on 8 vCPUs (AMD EPYC, Intel Xeon).", "r²SCAN+rVV10 single point of a reference in our DFT code (4 atoms): 10 s on 8 vCPUs (Intel Xeon).", "G₀W₀ of the host in our DFT code (6 atoms): 19 s on 16 vCPUs (AMD EPYC).", "G₀W₀ of a doped supercell in our DFT code, 2 runs (55 atoms): 118 to 377 s each on 16 vCPUs (AMD EPYC, Intel Xeon)."]}